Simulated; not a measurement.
{"formula": "ScRu5Ga4", "space_group": "P4/mmm", "property": "orbital make-up of the electronic states", "method": {"name": "r²SCAN, with Löwdin's projections of the states", "program": "our DFT code", "known_error": "In our tests on 61 crystals, our DFT code and VASP agreed within 0.05 eV on a centre and 1 point on a share nine times in ten, but another choice of orbitals often changes a share by 10 to 60% of itself, and typically moves a centre by 0.1 eV, or by 0.3 for an early metal's d and 0.7 for a metal's p."}, "notes": ["Our DFT code projects the states on free atoms' orbitals, made orthogonal by Löwdin's method, and our own script averages over energy, so counts and shares are approximate.", "A shell's centre is the mean energy of the middle 80% of its filled states, over all its element's atoms, and its marks are the means around their 10% and 90% points. Its count includes its share of the bonds, so a formally empty shell has one too.", "Energies are from the Fermi level, and states are counted down to −12 eV, or −17 for Sc 3d, Ga 4s and Ga 4p. A shell may have gaps between its marks, so its centre is a mean and needn't be a level. Weight in a distant band can pull a mark far out, and the centre too.", "Densities of states are of both spins, and are converged to about 5%, except beside narrow peaks and in dips. Those at the Fermi level are averaged over about 0.1 eV, so beside a steep edge they take in its tail.", "The rest of the states lies in shells that aren't named, such as most elements' outer s, or in no orbital, as between the atoms. Most metals' empty p shells aren't projected on, so their neighbours' counts and shares take in part of that weight.", "The d shell of Sc is wide enough to take in part of the neighbours' states, so its weight in the filled states and at the Fermi level can be too high."], "caution": "The crystal's structure or ground state is in some doubt; see the notes after the results.", "values": {"filled_shells": {"Sc 3d": {"electrons_per_atom": 1.8, "centre_eV": -1.89, "lower_mark_eV": -3.7, "upper_mark_eV": -0.5}, "Ru 4d": {"electrons_per_atom": 7.5, "centre_eV": -1.97, "lower_mark_eV": -4.5, "upper_mark_eV": -0.4}, "Ga 4s": {"electrons_per_atom": 1.0, "centre_eV": -7.34, "lower_mark_eV": -9.3, "upper_mark_eV": -4.2}, "Ga 4p": {"electrons_per_atom": 2.0, "centre_eV": -3.8, "lower_mark_eV": -7.7, "upper_mark_eV": -1.0}}, "states_at_the_fermi_level_per_eV_per_atom": 0.9, "mean_states_per_eV_per_atom_in_ranges_from_the_fermi_level": {"−1.5 to 0 eV": 1.24, "−0.3 to 0 eV": 1.1, "0 to 0.3 eV": 0.65, "0 to 1.5 eV": 0.31}, "shares_at_the_fermi_level_percent": {"Ru 4d": 84, "Ga 4p": 7, "Sc 3d": 3, "Ga 4s": 1, "the rest": 5}, "states_at_the_fermi_level_per_eV_per_atom_of_its_element": {"Sc 3d": 0.31, "Ru 4d": 1.51, "Ga 4s": 0.014, "Ga 4p": 0.16}}, "structure": {"cell": {"a": 3.059, "c": 15.034}, "sites": [["Sc", "1a", 0, 0, 0], ["Ru", "1d", 0.5, 0.5, 0.5], ["Ru", "2h", 0.5, 0.5, 0.1117], ["Ru", "2h", 0.5, 0.5, 0.3046], ["Ga", "2g", 0, 0, 0.2051], ["Ga", "2g", 0, 0, 0.4018]], "relaxed_in": "r²SCAN", "starting_structure": "a calculated one from the Alexandria database"}, "ground_state": {"method": "r²SCAN", "program": "our DFT code", "energy_above_hull_meV_per_atom": 70, "magnetic_order": "ferromagnetic", "kind_of_order_is_decided_in_this_method": false}, "notes_on_the_results": {"notes": ["Within 1.5 eV of the Fermi level the density of states, per eV and atom and averaged over about 0.1 eV, is highest (1.43) at −0.75 eV. It stays above half of that from −2.18 to +0.13 eV, which reaches beyond those 1.5 eV. Within 1.5 eV of the Fermi level it is lowest (0.16) at +1.30 eV.", "The remaining notes are on the crystal's structure and ground state.", "The magnetic order is undecided, since the lowest states are too close to rank with confidence. DFT often gives a metal weak moments that the real one lacks, so this one's may not be real."]}, "run_times": {"this_property": ["Our DFT code, r²SCAN single point with density of states, 2 runs (10 atoms, 2,205-point k-mesh for the density of states, spin-polarised): 45 s (432 k-points) and 79 s (1,156 k-points) on 16 vCPUs (AMD EPYC)."]}}